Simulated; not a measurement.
{"formula": "Sr2MgP2", "space_group": "Cmc2_1", "property": "piezoelectric response", "method": {"name": "r²SCAN+rVV10, from the Berry phases and stresses of strained cells, the Born charges and the vibrations at Γ, at 0 K, with the response to a field in r²SCAN", "program": "dft", "known_error": "In our tests of r²SCAN on three crystals like wurtzite, d₃₃ was 2 to 20% from the measured one, and a soft crystal's coefficients, or those whose electrons' and atoms' parts largely cancel, can be much further off."}, "notes": ["The coefficients are the independent ones of one domain, in Voigt's notation, with x along a and y in the plane of a and b. e is for a held strain, and d for a free crystal. Both change sign in the inverted crystal.", "The remaining notes are on the crystal's structure and ground state.", "The gap in r²SCAN+rVV10 is typically 20 to 30% too narrow, by our tests."], "values": {"largest_longitudinal_e_C_per_m2": 0.39, "largest_longitudinal_d_pC_per_N": 9.8, "largest_shear_d_pC_per_N": 16.7, "size_of_hydrostatic_d_pC_per_N": 1.6, "largest_longitudinal_g_mV_m_per_N": 77.8, "largest_thickness_coupling_k2_percent": 1.8, "largest_shear_thickness_coupling_k2_percent": 4.9, "largest_clamped_film_e31f_C_per_m2": 0.56, "largest_harvesting_figure_GPa": 2.6, "e_C_per_m2": {"e15": -0.01, "e24": -0.34, "e31": 0.09, "e32": -0.36, "e33": 0.39}, "d_pC_per_N": {"d15": -0.3, "d24": -11.5, "d31": 0.5, "d32": -8.7, "d33": 9.8}, "elastic_constants_GPa": {"C11": 107, "C12": 28.5, "C13": 29.2, "C22": 81.9, "C23": 34.4, "C33": 69.3, "C44": 29.5, "C55": 40.4, "C66": 36.7}}, "structure": {"cell": {"a": 4.321, "b": 16.373, "c": 7.532}, "sites": [["Sr", "4a", 0, 0.0386, 0], ["Sr", "4a", 0, 0.2038, 0.3342], ["Mg", "4a", 0, 0.4052, 0.1474], ["P", "4a", 0, 0.1706, 0.7289], ["P", "4a", 0, 0.4415, 0.7992]], "relaxed_in": "r²SCAN+rVV10", "starting_structure": "a calculated one, made by putting other elements into a structure from the Materials Project or the Crystallography Open Database and relaxing it with the learned potential PET-OMat"}, "ground_state": {"method": "r²SCAN+rVV10", "program": "dft", "energy_above_hull_meV_per_atom": 0, "magnetic_order": "none"}, "notes_on_the_results": {"notes": ["The longitudinal e is largest in size along c, at +0.39 C/m². Of that, +0.05 comes from the electrons with the atoms held, and +0.34 from the atoms' shifts, to which the vibration at 208 cm⁻¹ (85% P and 11% Sr, by kinetic energy) gives +0.22.", "A plate's most nearly longitudinal thickness vibration has a coupling k² of up to 1.8%, with the plate's normal along c. Along it, the static permittivity with the cell held is 13.4, and the stiffness against stretching is 69 GPa. A shear thickness vibration's k² is up to 4.9%, with the normal along (x, y, z) = (0.00, 0.50, 0.87). Its motion is along (x, y, z) = (0.00, 0.80, −0.60), with an e of 0.37 C/m² in size and a stiffness at zero field of 22.1 GPa. The static permittivity along that normal is 13.5.", "In a film that its substrate holds in the plane, the transverse coefficient e₃₁,f, which is the charge on its faces for a stretch in the plane, is up to 0.56 C/m² in size, with the film's normal along c. With that normal, e₃₁,f is −0.56 C/m² for a stretch along (x, y, z) = (0.00, 1.00, 0.00), against −0.08 for one across that. Of the −0.56, +0.02 comes from the electrons with the atoms held, and −0.58 from the atoms' shifts. The harvesting figure e₃₁,f²/ε is up to 2.6 GPa, with the normal along c, where the film's relative permittivity is 13.6.", "In size, the largest longitudinal d is 9.8 pC/N, along c. The largest voltage coefficient g of a plate with electrodes on its faces, which is d over the free crystal's permittivity, both along its normal, is 77.8 mV m/N, along c. The largest shear coefficient of any cut is 16.7 pC/N in size, with the field along (x, y, z) = (0.00, 0.52, 0.85), and the shear in a plane that contains the field. The hydrostatic coefficient, which is the polarisation that an equal pressure on all sides gives, is 1.6 pC/N in size. For a field along the polar axis, in whichever sense gives the larger result, the least of the three principal strain coefficients is −8.7 pC/N."]}, "run_times": {"this_property": ["r²SCAN+rVV10 finite-difference Γ-point phonons with their ground state (10 atoms, 60 k-points): 72 s on 16 vCPUs (Intel Xeon).", "r²SCAN DFPT permittivity and Born charges with their ground state (10 atoms, 60 k-points, 300-point k-mesh for the density and further k-points of its own for the field's response): 60 s on 16 vCPUs (AMD EPYC).", "r²SCAN+rVV10 single point with Berry-phase polarisation, 7 runs (10 atoms, 320 k-points): 16 to 27 s each on 16 vCPUs (AMD EPYC), summing to 2.4 min.", "Together these used 74 vCPU-minutes."]}}